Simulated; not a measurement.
{"formula": "Y2ScIr2", "space_group": "P4/mbm", "property": "Bader charges", "method": {"name": "r²SCAN, with Bader's analysis of the density", "program": "our DFT code", "known_error": "In our tests on over 100 crystals, our DFT code's and VASP's mean charges of an element differed by 0.01 e in the median, and by about 0.3 e at most, in perchlorates, where our DFT code's match a calculation with all the electrons."}, "notes": ["A Bader charge is not an oxidation state: in a salt it's usually smaller, and in an alloy it also counts how the atoms share the space.", "Our own script averages the atoms' charges, and gives any maximum of the density on a bond between two like atoms of a non-metal or metalloid to those atoms.", "Electrons between the atoms, as in an electride, count as an atom's unless the density has a maximum there.", "The values leave out spin–orbit coupling."], "structure": {"cell": {"a": 7.197, "c": 4.18}, "sites": [["Y", "4g", 0.1725, 0.6725, 0], ["Sc", "2b", 0, 0, 0.5], ["Ir", "4h", 0.3671, 0.8671, 0.5]], "relaxed_in": "r²SCAN", "starting_structure": "a calculated one from the Open Quantum Materials Database"}, "values": {"mean_charges_e": {"Y": 1.61, "Sc": 1.12, "Ir": -2.17}, "mean_basin_volumes_Å3": {"Y": 15.7, "Sc": 15.8, "Ir": 30.5}}, "ground_state": {"method": "r²SCAN", "program": "our DFT code", "energy_above_hull_meV_per_atom": 97, "magnetic_order": "none"}, "run_times": {"this_property": ["Our DFT code, r²SCAN single point with Bader charges (10 atoms, 400 k-points): 25 s on 4 vCPUs (Intel Xeon)."]}}